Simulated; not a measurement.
{"series": "A molecule breaks one of a surface atom's bonds (the etchant: H₂O; the surface: Si₀.₅Ge₀.₅(100)-(2×1), with one H on each dimer atom; the site: 4; the bond: to *Ge (a back bond); the atom's end groups: (OH)₂; the atom's bonds to the solid: 2; the earlier steps: 1 × H₂O)", "what_changes": "the proton's relay", "about": "These values are gathered from the members' own records, and the series may have further members that aren't given here. A pair of members is compared in the methods that have both. The methods disagree on it if two put it in opposite orders, each by more than any stated margin, and it's otherwise too close to tell if one is within that margin. Signs are counted likewise. A percentage is null where the mean size is within the margin. Agreement between methods doesn't show that they're right.", "quantities": [{"quantity": "the adsorption energy, in eV", "methods_and_checks": ["Plane-wave PAW DFT on slabs in VASP 6.6.1, with no zero-point terms. A learned potential proposed the structures, r²SCAN+rVV10 converged them, and any other method is a single point on those. Where 17 saddles from the same search were set against experiments, mostly for small molecules on silicon and metals, r²SCAN+rVV10's energy from the gas was off by 0.38 eV on average (70% of their mean size), and too low in 16. Against seven measured activation energies of eliminations from silanes, halodisilanes and germanes in the gas, r²SCAN+rVV10 with zero-point terms was off by 0.18 eV on average (8%), and missed our mark on the changes between like reactions (0.28 eV off, or about 100% of their mean size). On those molecules ωB97M-V (7%) and CCSD(T) (5%) met our marks. The highest step of one atom's removal didn't predict the measured activation energies of eight whole etches of Si and SiO₂, and missed our mark. Three of those, all by halogens or their atoms, had a stage for which no path to a stable product was found, and the other five were off by 0.8 eV on average (about 80%). These checks, and any counts of repeated searches, are from calculations in our DFT code, another code. The quickest 26 of 28 steps that were searched afresh in both codes had the same sort of outcome, though in one a search found only a part of the path. Their r²SCAN+rVV10 barriers and other energies differed by a mean 0.018 eV (under 2%), and by at most 0.05 eV but for two reaction energies (0.13 and 0.28 eV), whose searches probably found different products. The other 2 weren't compared. RPBE has no dispersion term, so can put a state that dispersion binds, as it does a large adsorbed molecule, far too high. The methods' agreement is therefore also counted without it. A value “on a cluster” is a hybrid's on the slab, corrected to the named method on a cluster that is cut from it, and so isn't independent of that hybrid's."], "members": [{"member": "H₂O", "note": "Its own record lists a doubt.", "r²SCAN+rVV10": -1.1, "HSE06-D3(BJ)": -1.03, "rev-vdW-DF2": -1.04, "RPBE": -0.47, "ωB97M-V on a cluster": -0.97}, {"member": "none", "note": "Its own record lists a doubt.", "r²SCAN+rVV10": -0.51, "HSE06-D3(BJ)": -0.47, "rev-vdW-DF2": -0.48, "RPBE": -0.21, "ωB97M-V on a cluster": -0.45}], "agreement": {"margin": 0.03, "all methods but RPBE and ωB97M-V on a cluster": {"on_each_member's_sign": {"agree": 2, "disagree": 0}, "on_each_pair's_order": {"agree": 1, "disagree": 0}}, "all methods": {"on_each_member's_sign": {"agree": 2, "disagree": 0}, "on_each_pair's_order": {"agree": 1, "disagree": 0}}, "HSE06-D3(BJ) against r²SCAN+rVV10": {"on_each_member's_sign": {"agree": 2, "disagree": 0}, "on_each_pair's_order": {"agree": 1, "disagree": 0}, "mean_difference": 0.055, "mean_absolute_difference_as_percent_of_the_mean_size": 6.8, "mean_absolute_difference_in_changes_between_members_as_percent_of_their_mean_size": 5.1}, "rev-vdW-DF2 against r²SCAN+rVV10": {"on_each_member's_sign": {"agree": 2, "disagree": 0}, "on_each_pair's_order": {"agree": 1, "disagree": 0}, "mean_difference": 0.045, "mean_absolute_difference_as_percent_of_the_mean_size": 5.6, "mean_absolute_difference_in_changes_between_members_as_percent_of_their_mean_size": 5.1}, "RPBE against r²SCAN+rVV10": {"on_each_member's_sign": {"agree": 2, "disagree": 0}, "on_each_pair's_order": {"agree": 1, "disagree": 0}, "mean_difference": 0.465, "mean_absolute_difference_as_percent_of_the_mean_size": 57.8, "mean_absolute_difference_in_changes_between_members_as_percent_of_their_mean_size": 55.9}, "ωB97M-V on a cluster against r²SCAN+rVV10": {"on_each_member's_sign": {"agree": 2, "disagree": 0}, "on_each_pair's_order": {"agree": 1, "disagree": 0}, "mean_difference": 0.095, "mean_absolute_difference_as_percent_of_the_mean_size": 11.8, "mean_absolute_difference_in_changes_between_members_as_percent_of_their_mean_size": 11.9}}}, {"quantity": "the reaction energy, in eV", "methods_and_checks": ["Plane-wave PAW DFT on slabs in VASP 6.6.1, with no zero-point terms. A learned potential proposed the structures, r²SCAN+rVV10 converged them, and any other method is a single point on those. Where 17 saddles from the same search were set against experiments, mostly for small molecules on silicon and metals, r²SCAN+rVV10's energy from the gas was off by 0.38 eV on average (70% of their mean size), and too low in 16. Against seven measured activation energies of eliminations from silanes, halodisilanes and germanes in the gas, r²SCAN+rVV10 with zero-point terms was off by 0.18 eV on average (8%), and missed our mark on the changes between like reactions (0.28 eV off, or about 100% of their mean size). On those molecules ωB97M-V (7%) and CCSD(T) (5%) met our marks. The highest step of one atom's removal didn't predict the measured activation energies of eight whole etches of Si and SiO₂, and missed our mark. Three of those, all by halogens or their atoms, had a stage for which no path to a stable product was found, and the other five were off by 0.8 eV on average (about 80%). These checks, and any counts of repeated searches, are from calculations in our DFT code, another code. The quickest 26 of 28 steps that were searched afresh in both codes had the same sort of outcome, though in one a search found only a part of the path. Their r²SCAN+rVV10 barriers and other energies differed by a mean 0.018 eV (under 2%), and by at most 0.05 eV but for two reaction energies (0.13 and 0.28 eV), whose searches probably found different products. The other 2 weren't compared. RPBE has no dispersion term, so can put a state that dispersion binds, as it does a large adsorbed molecule, far too high. The methods' agreement is therefore also counted without it. A value “on a cluster” is a hybrid's on the slab, corrected to the named method on a cluster that is cut from it, and so isn't independent of that hybrid's. A relay comes back unchanged, so it can't change this energy. Any differences here only show which forms of the surface and the product each case's search found."], "members": [{"member": "H₂O", "note": "Its own record lists a doubt.", "r²SCAN+rVV10": -0.77, "HSE06-D3(BJ)": -0.61, "rev-vdW-DF2": -0.64, "RPBE": -0.24, "ωB97M-V on a cluster": -0.78}, {"member": "none", "note": "Its own record lists a doubt.", "r²SCAN+rVV10": -0.77, "HSE06-D3(BJ)": -0.61, "rev-vdW-DF2": -0.63, "RPBE": -0.23, "ωB97M-V on a cluster": -0.79}], "agreement": {"margin": 0.03, "all methods but RPBE and ωB97M-V on a cluster": {"on_each_member's_sign": {"agree": 2, "disagree": 0}, "on_each_pair's_order": {"agree": 0, "disagree": 0, "too_close_to_tell": 1}}, "all methods": {"on_each_member's_sign": {"agree": 2, "disagree": 0}, "on_each_pair's_order": {"agree": 0, "disagree": 0, "too_close_to_tell": 1}}, "HSE06-D3(BJ) against r²SCAN+rVV10": {"on_each_member's_sign": {"agree": 2, "disagree": 0}, "on_each_pair's_order": {"agree": 0, "disagree": 0, "too_close_to_tell": 1}, "mean_difference": 0.16, "mean_absolute_difference_as_percent_of_the_mean_size": 20.8, "mean_absolute_difference_in_changes_between_members_as_percent_of_their_mean_size": null}, "rev-vdW-DF2 against r²SCAN+rVV10": {"on_each_member's_sign": {"agree": 2, "disagree": 0}, "on_each_pair's_order": {"agree": 0, "disagree": 0, "too_close_to_tell": 1}, "mean_difference": 0.135, "mean_absolute_difference_as_percent_of_the_mean_size": 17.5, "mean_absolute_difference_in_changes_between_members_as_percent_of_their_mean_size": null}, "RPBE against r²SCAN+rVV10": {"on_each_member's_sign": {"agree": 2, "disagree": 0}, "on_each_pair's_order": {"agree": 0, "disagree": 0, "too_close_to_tell": 1}, "mean_difference": 0.535, "mean_absolute_difference_as_percent_of_the_mean_size": 69.5, "mean_absolute_difference_in_changes_between_members_as_percent_of_their_mean_size": null}, "ωB97M-V on a cluster against r²SCAN+rVV10": {"on_each_member's_sign": {"agree": 2, "disagree": 0}, "on_each_pair's_order": {"agree": 0, "disagree": 0, "too_close_to_tell": 1}, "mean_difference": -0.015, "mean_absolute_difference_as_percent_of_the_mean_size": 1.9, "mean_absolute_difference_in_changes_between_members_as_percent_of_their_mean_size": null}}}]}